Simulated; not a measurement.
{"formula": "Ag3P11", "space_group": "Cm", "property": "point defect", "of": {"defect": "As on P's site", "site": ["P", "2a", 0.8104, 0, 0.0399]}, "method": {"name": "HSE06 supercell at one k-point, with the atoms held where r²SCAN left them after a search in PBEsol, and corrected for its size", "program": "VASP 6.6.1, with our DFT code for the band gap and the permittivities, and pydefect 0.10.1 for the correction"}, "notes": ["An electron that might trap itself beside it wasn't sought. Only the nearest neighbours are listed, so longer bonds may be left out."], "structure": {"cell": {"a": 13.049, "b": 7.587, "c": 6.637, "beta": 118.92}, "sites": [["Ag", "2a", 0, 0, 0], ["Ag", "2a", 0.2921, 0, 0.0269], ["Ag", "2a", 0.589, 0, 0.7982], ["P", "2a", 0.0832, 0, 0.7245], ["P", "2a", 0.4917, 0, 0.0485], ["P", "2a", 0.8104, 0, 0.0399], ["P", "4b", 0.0209, 0.2443, 0.5272], ["P", "4b", 0.0802, 0.2713, 0.2622], ["P", "4b", 0.2627, 0.3507, 0.498], ["P", "4b", 0.3333, 0.2775, 0.2676]], "relaxed_in": "r²SCAN", "starting_structure": "a measured one from the Crystallography Open Database"}, "values": {"host_band_gap_eV": 1.45, "stable_charges": [0], "transition_levels": []}, "ground_state": {"method": "r²SCAN", "program": "our DFT code", "energy_above_hull_meV_per_atom": 0, "magnetic_order": "none"}, "notes_on_the_results": {"notes": ["Charges from +2 to −2 were calculated, in a supercell of 56 atoms whose images lie 10.1 Å apart. There, at one mean-value k-point, away from Γ, VASP relaxed 19 defect structures with PBEsol, and then, with r²SCAN, the best at each charge that the defect held. A relaxation stops, often at its first step in the second functional, once it is predicted to gain under 4 meV more in the first or 8 meV in the second, and that gain is counted. One that runs out of steps may have up to 50 meV left. The size correction (after Kumagai and Oba) uses a static permittivity of 10.5 to 11.4 by axis. Of three sites it is on the one that is lowest at a charge of 0, by 0.04 and 0.20 eV in PBEsol. Its other charges were started only there, and on another site its levels may differ. Of the seven sites that P has, only three were calculated.", "VASP then ran HSE06 on three of the defect's structures and on the perfect cell, with the atoms held. Those are the states that were stable in r²SCAN or might become so, and the hybrid hasn't tested any other charge. The valence-band top is the perfect cell's highest level, moved by r²SCAN's step from its k-point to the true top, and the gap of 1.4 eV is HSE06's by our DFT code.", "The defect is neutral at every Fermi level, with no level found in the gap. No positive state was found to be stable in the gap. No negative state was found to be stable in the gap (though the crossing (0/−1) lies only 0.40 eV inside the conduction band).", "Counting from the valence-band top, the study from r²SCAN's energies, in the same gap, has no level in the gap.", "At a charge of 0, it has 2 P at 2.32 Å and 2 Ag at 2.64 to 2.72 Å, where P had 2 P at 2.19 Å and 2 Ag at 2.54 to 2.61 Å.", "The remaining notes are on the crystal's structure and ground state.", "At its size, the gap in r²SCAN is typically 20 to 40% too narrow, by our tests, and can be under half the real one."], "on_the_method": {"known_error": "This sort of defect wasn't checked systematically, but donors' levels deeper than 0.1 eV were 0.3 eV from measured ones on average, and anion vacancies' 0.5 eV."}}, "run_times": {"this_property": ["Our DFT code, r²SCAN single point (14 atoms, 30 k-points): 5 s on 4 vCPUs (AMD EPYC).", "Our DFT code, HSE06 single point with band energies (14 atoms, 48 k-points, bands at 2 k-points): 5.2 min on 16 vCPUs (Intel Xeon).", "Our DFT code, r²SCAN single point with band energies (14 atoms, 75 k-points, bands at 4 k-points): 10 s on 4 vCPUs (AMD EPYC).", "Our DFT code, r²SCAN DFPT Γ-point phonons, permittivity and Born charges with their ground state (14 atoms, 75 k-points, further k-points of its own for the field's response): 99 s on 16 vCPUs (AMD EPYC).", "pydefect, finite-size charge corrections, 17 runs: 2 to 3 s each on 4 vCPUs, summing to 40 s.", "Its runs, timed or not, include those on the perfect crystal, and the semilocal search for the defect's structures."]}}